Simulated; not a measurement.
{"formula": "Y6PtO12", "space_group": "R-3", "property": "dielectric response", "method": {"name": "PBEsol+U (U = 2.5 eV on Pt) perturbation theory, at 0 K", "program": "dft", "known_error": "In our tests of PBEsol on magnetic insulators, nearly all with a U, the electronic permittivity was typically 17% above the measured one (17 crystals, whose mean errors ran from 5 to 40%), and the static one typically 15% off, mostly too high, and at worst by about 43% (19, many measured at room temperature), but no tested crystal had a moment on a 4d or 5d metal."}, "notes": ["HSE06, or a U, can also open a gap in a crystal that is really a metal, and an insulator's response then doesn't apply to it.", "The remaining notes are on the crystal's structure and ground state.", "The ground state's two gaps alone don't show whether spin–orbit coupling has inverted the bands.", "Without a U, r²SCAN can turn an insulating oxide or halide with moments into a metal.", "The magnetic orders were compared without spin–orbit coupling, which is strong on Pt, and can change which is lowest.", "r²SCAN can give a metal moments that are too large, or that the real one lacks, and can choose the wrong order."], "caution": "Some of these results are doubtful; see the notes after them.", "values": {"static_permittivity": null, "electronic_permittivity": null, "ionic_permittivity": null, "refractive_index": null, "principal_refractive_indices": null, "birefringence": null, "reflectance_below_the_gap": null, "electronic_polarisability_Å3_per_formula_unit": null, "static_permittivity_tensor": null, "electronic_permittivity_tensor": null, "born_charges_e": null, "infrared_active_frequencies_cm-1": null, "permittivity_that_each_adds": null, "other_optical_frequencies_cm-1": null, "highest_polar_longitudinal_frequency_cm-1": null}, "structure": {"cell": {"a": 9.763, "c": 9.33}, "sites": [["Y", "18f", 0.0432, 0.2549, 0.6449], ["Pt", "3a", 0, 0, 0], ["O", "18f", 0.033, 0.2241, 0.4012], ["O", "18f", 0.0429, 0.1896, 0.8896]], "relaxed_in": "r²SCAN", "starting_structure": "a calculated one from the Alexandria database"}, "ground_state": {"method": "r²SCAN", "program": "dft", "energy_above_hull_meV_per_atom": 49, "magnetic_order": "ferromagnetic", "kind_of_order_is_decided_in_this_method": false}, "notes_on_the_results": {"notes": ["No permittivity is given. In r²SCAN the gap is under 0.3 eV, so the crystal was relaxed again in PBEsol+U, with a U of 2.5 eV on Pt. These results are for that crystal, and the structure that is given is the one from which it began. The new cell is 1.9% smaller. In PBEsol+U the crystal has no gap, so it screens a steady field completely.", "The crystal has no gap in r²SCAN, and a separate run found one of 0.79 eV in HSE06. That gap is without spin–orbit coupling, which could narrow or close it.", "The remaining notes are on the crystal's structure and ground state.", "The magnetic order is undecided, since the lowest states are too close to rank with confidence.", "A distortion to a lower symmetry strains the crystal by up to 0.4% and shifts atoms by up to 0.03 Å, which is averaged out in the structure that is given.", "By the formula's charges, its Pt has four 5d electrons, and in an octahedron spin–orbit coupling usually leaves such an ion with no moment (J = 0). So the real crystal may well have no moments on Pt, and no order of them. In our tests K₂OsBr₆ and Ba₂YIrO₆ kept their moments even with the coupling, though both are really non-magnetic (Warzanowski et al., doi:10.1103/PhysRevB.108.125120, 2023; and Hammerath et al., arXiv:1707.06027, 2017).", "Spin–orbit coupling takes the ground state's largest spin moment from 0.61 to 0.38 μB."]}, "run_times": {"this_property": ["PBEsol+U single point, 12 runs (19 atoms, spin-polarised): from 11 s (3×3×3 k-mesh, light settings) to 30 s (48 k-points) on 4 vCPUs, summing to 3.9 min.", "PBEsol+U search for the lowest filling of the orbitals, 2 runs (19 atoms, 18 k-points, spin-polarised, light settings): 15 s to 1.9 min each on 4 vCPUs (AMD EPYC).", "PBEsol+U relaxation, 2 runs (19 atoms, spin-polarised): 49 s (392 k-points, 2 steps) and 76 s (168 k-points, 11 steps) on 16 vCPUs (AMD EPYC).", "PBEsol+U single point with band energies, 3 runs (19 atoms, 392 k-points, spin-polarised): from 38 s (bands at 15 k-points) to 70 s (bands at 511 k-points) on 16 vCPUs, summing to 2.7 min.", "Together these used 1.7 vCPU-hours."]}}